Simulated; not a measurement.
{"formula": "HfTiNbPt", "space_group": "P4mm", "property": "orbital make-up of the electronic states", "method": {"name": "r²SCAN, with Löwdin's projections of the states", "program": "our DFT code", "known_error": "In our tests on 61 crystals, our DFT code and VASP agreed within 0.05 eV on a centre and 1 point on a share nine times in ten, but another choice of orbitals often changes a share by 10 to 60% of itself, and typically moves a centre by 0.1 eV, or by 0.3 for an early metal's d and 0.7 for a metal's p."}, "notes": ["Our DFT code projects the states on free atoms' orbitals, made orthogonal by Löwdin's method, and our own script averages over energy, so counts and shares are approximate.", "A shell's centre is the mean energy of the middle 80% of its filled states, over all its element's atoms, and its marks are the means around their 10% and 90% points. Its count includes its share of the bonds, so a formally empty shell has one too.", "Energies are from the Fermi level, and states are counted down to −12 eV, or −17 for Hf 5d, Ti 3d and Nb 4d. A shell may have gaps between its marks, so its centre is a mean and needn't be a level. Weight in a distant band can pull a mark far out, and the centre too.", "Densities of states are of both spins, and are converged to about 5%, except beside narrow peaks and in dips. Those at the Fermi level are averaged over about 0.1 eV, so beside a steep edge they take in its tail.", "The rest of the states lies in shells that aren't named, such as most elements' outer s, or in no orbital, as between the atoms. Most metals' empty p shells aren't projected on, so their neighbours' counts and shares take in part of that weight.", "These states are calculated without spin–orbit coupling, which would split Hf 5d and Pt 5d."], "structure": {"cell": {"a": 3.282, "c": 6.536}, "sites": [["Hf", "1a", 0, 0, 0], ["Ti", "1a", 0, 0, 0.4903], ["Nb", "1b", 0.5, 0.5, 0.7292], ["Pt", "1b", 0.5, 0.5, 0.25]], "relaxed_in": "r²SCAN", "starting_structure": "a calculated one from the Alexandria database"}, "values": {"filled_shells": {"Hf 5d": {"electrons_per_atom": 3.0, "centre_eV": -2.27, "lower_mark_eV": -5.0, "upper_mark_eV": -0.4}, "Ti 3d": {"electrons_per_atom": 2.8, "centre_eV": -1.6, "lower_mark_eV": -4.4, "upper_mark_eV": -0.3}, "Nb 4d": {"electrons_per_atom": 4.5, "centre_eV": -1.49, "lower_mark_eV": -3.4, "upper_mark_eV": -0.3}, "Pt 5d": {"electrons_per_atom": 8.9, "centre_eV": -4.09, "lower_mark_eV": -5.2, "upper_mark_eV": -2.2}}, "states_at_the_fermi_level_per_eV_per_atom": 0.77, "mean_states_per_eV_per_atom_in_ranges_from_the_fermi_level": {"−1.5 to 0 eV": 1.09, "−0.3 to 0 eV": 0.89, "0 to 0.3 eV": 0.73, "0 to 1.5 eV": 0.89}, "shares_at_the_fermi_level_percent": {"Ti 3d": 31, "Nb 4d": 30, "Hf 5d": 20, "Pt 5d": 6, "the rest": 14}, "states_at_the_fermi_level_per_eV_per_atom_of_its_element": {"Hf 5d": 0.61, "Ti 3d": 0.95, "Nb 4d": 0.93, "Pt 5d": 0.18}}, "ground_state": {"method": "r²SCAN", "program": "our DFT code", "energy_above_hull_meV_per_atom": 108, "magnetic_order": "none"}, "notes_on_the_results": {"notes": ["Within 1.5 eV of the Fermi level the density of states, per eV and atom and averaged over about 0.1 eV, is highest (1.37) at −0.40 eV. It stays above half of that from −1.83 to +1.38 eV, which reaches beyond those 1.5 eV. Within 1.5 eV of the Fermi level it is lowest (0.56) at +1.45 eV."]}, "run_times": {"this_property": ["Our DFT code, r²SCAN single point with density of states (4 atoms, 726 k-points, 4,000-point k-mesh for the density of states): 70 s on 4 vCPUs (Intel Xeon)."]}}